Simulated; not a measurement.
{"formula": "LiFe(SeO3)2", "space_group": "I-42d", "property": "electric field gradients and quadrupole couplings", "method": {"name": "r²SCAN+U (U = 2.5 eV on Fe)", "program": "dft", "known_error": "In our tests on 74 crystals, none a known magnet or with a U, 83 quadrupole couplings lay typically 10% from the measured ones, but small ones can be far off, and in four salts with nearly degenerate d orbitals Fe's Mössbauer splittings were mostly 1.6 to 3 times too large."}, "notes": ["The gradients are for atoms at rest. Vzz is the tensor's principal value of largest size. A coupling is the size of eQVzz/h, for the isotope's tabulated quadrupole moment Q (Stone, IAEA, INDC(NDS)-0833, 2021). A site's number counts its element's sites in the structure's order.", "The gradients are those of the magnetic state, whose order, uneven filling of the orbitals or slight distortion can give a site a gradient or an asymmetry that the structure's symmetry forbids. Where it makes a site's atoms differ, the largest is given. An NQR line leaves out the hyperfine field of that order, which would split it.", "The remaining notes are on the crystal's structure and ground state.", "In our tests on oxides, the gap in r²SCAN with a U missed measured ones by 0.5 eV on average, and was about as often too wide as too narrow.", "r²SCAN+U can choose the wrong magnetic order, or give one to a crystal that really has none."], "values": {"sites": {"Li": {"Vzz_1e21_V_per_m2": 0.147, "asymmetry": 0.03, "Vzz_axis": "at 67° to its shortest bond (to O)", "isotope": "7Li", "quadrupole_coupling_size_MHz": 0.142, "highest_NQR_line_MHz": 0.071}, "Fe": {"Vzz_1e21_V_per_m2": -1.56, "asymmetry": 0.69}, "Se": {"Vzz_1e21_V_per_m2": -34.8, "asymmetry": 0.09}, "O1": {"Vzz_1e21_V_per_m2": 14.1, "asymmetry": 0.25, "isotope": "17O", "quadrupole_coupling_size_MHz": 8.72, "highest_NQR_line_MHz": 2.59}, "O2": {"Vzz_1e21_V_per_m2": 14.1, "asymmetry": 0.29, "isotope": "17O", "quadrupole_coupling_size_MHz": 8.72, "highest_NQR_line_MHz": 2.57}, "O3": {"Vzz_1e21_V_per_m2": 13.7, "asymmetry": 0.2, "isotope": "17O", "quadrupole_coupling_size_MHz": 8.48, "highest_NQR_line_MHz": 2.52}}}, "structure": {"cell": {"a": 10.696, "c": 9.999}, "sites": [["Li", "8d", 0.0648, 0.25, 0.125], ["Fe", "8d", 0.7886, 0.25, 0.125], ["Se", "16e", 0.0541, 0.7253, 0.8403], ["O", "16e", 0.0701, 0.7094, 0.2543], ["O", "16e", 0.0814, 0.2084, 0.7901], ["O", "16e", 0.1592, 0.6828, 0.4949]], "relaxed_in": "r²SCAN+U (U = 2.5 eV on Fe)", "starting_structure": "a calculated one from the Materials Project"}, "ground_state": {"method": "r²SCAN+U", "program": "dft", "energy_above_hull_meV_per_atom": 0, "magnetic_order": "antiferromagnetic"}, "notes_on_the_results": {"notes": ["Among the atoms of Li, Vzz lies along 4 different directions."]}, "run_times": {"this_property": ["r²SCAN+U single point with electric field gradients (40 atoms, 4×4×4 k-mesh, spin-polarised): 82 s on 16 vCPUs (AMD EPYC)."]}}